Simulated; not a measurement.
{"formula": "Rb2NaInP2", "space_group": "Ibam", "property": "Bader charges", "method": {"name": "r²SCAN+rVV10, with Bader's analysis of the density", "program": "our DFT code", "known_error": "In our tests on over 100 crystals, our DFT code's and VASP's mean charges of an element differed by 0.01 e in the median, and by about 0.3 e at most, in perchlorates, where our DFT code's match a calculation with all the electrons."}, "notes": ["A Bader charge is not an oxidation state: in a salt it's usually smaller, and in an alloy it also counts how the atoms share the space.", "Our own script averages the atoms' charges, and gives any maximum of the density on a bond between two like atoms of a non-metal or metalloid to those atoms.", "The remaining notes are on the crystal's structure and ground state.", "The gap in r²SCAN+rVV10 is typically 20 to 30% too narrow, by our tests."], "structure": {"cell": {"a": 6.707, "b": 15.377, "c": 6.661}, "sites": [["Rb", "8j", 0.2326, 0.1763, 0], ["Na", "4a", 0, 0, 0.25], ["In", "4b", 0.5, 0, 0.25], ["P", "8j", 0.2153, 0.4057, 0]], "relaxed_in": "r²SCAN+rVV10", "starting_structure": "a calculated one, made by putting other elements into a structure from the Materials Project or the Crystallography Open Database and relaxing it with the learned potential PET-OMat"}, "values": {"mean_charges_e": {"Rb": 0.74, "Na": 0.8, "In": 0.77, "P": -1.52}, "mean_basin_volumes_Å3": {"Rb": 30.4, "Na": 9.8, "In": 20.6, "P": 40.3}}, "ground_state": {"method": "r²SCAN+rVV10", "program": "our DFT code", "energy_above_hull_meV_per_atom": 0, "magnetic_order": "none"}, "run_times": {"this_property": ["Our DFT code, r²SCAN+rVV10 single point with Bader charges (12 atoms, 120 k-points): 28 s on 4 vCPUs (Intel Xeon)."]}}